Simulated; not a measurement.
{"formula": "LaIr2Ga3", "space_group": "Cmcm", "property": "optical response and colour of a metal", "method": {"name": "r²SCAN", "program": "dft", "known_error": "In our tests on 21 metals, its reflectance near 633 nm missed the measured one by 4 percentage points in the median, but by 19 to 28 in copper, TiN and AuAl₂, and in an earlier test by 38 in VN."}, "notes": ["The spectrum is that of independent particles, without local fields or spin–orbit coupling. The free electrons' damping isn't calculated, but taken as 0.1 eV. The transitions between bands are smeared by 0.1 eV, and their lifetimes, which would smooth peaks and dips, are left out.", "A reflectance is a flat surface's at normal incidence, and the colour is that of its mirror reflection in daylight. They and ε are means over polarisations. The film is free-standing and has that mean ε, and the sunlight is AM1.5G. The sphere is far smaller than the wavelength, and a value for a range is a mean over photon energy.", "r²SCAN misplaces the f levels of La, so the transitions from or to them are unreliable.", "The lowest plasmon is taken as the first energy at which ε₁ rises through zero with an ε₂ under 2, or under 5 if that zero is sharp. The strongest peak of energy loss can lie far higher. Over 8 eV ε₁ often grazes zero, so the plasmon can be many eV wide, and another zero could have counted. Its energy hasn't been tested against measurement."], "structure": {"cell": {"a": 9.779, "b": 7.917, "c": 5.666}, "sites": [["La", "4c", 0, 0.1537, 0.25], ["Ir", "8e", 0.2889, 0, 0], ["Ga", "4c", 0, 0.5473, 0.25], ["Ga", "8g", 0.177, 0.7818, 0.25]], "relaxed_in": "r²SCAN", "starting_structure": "a calculated one from the Alexandria database"}, "values": {"unscreened_plasma_energy_of_free_electrons_eV": 4.09, "least_unscreened_plasma_energy_over_polarisations_eV": 3.63, "polarisation_of_plasmon_and_onset": "along b", "lowest_plasmon_eV": 14.24, "interband_onset_eV": null, "reflectance_percent": {"450 nm": 41, "550 nm": 51, "633 nm": 56, "650 nm": 57}, "permittivity_at_633_nm": {"ε1": -4.8, "ε2": 16}, "interband_ε2": {"0.5 eV": 37, "0.75 eV": 36, "1 eV": 39, "1.25 eV": 31, "1.5 eV": 25, "2 eV": 15, "3 eV": 9.1, "5 eV": 9.7}, "plasmonic_quality_−ε1/ε2_at_633_nm": 0.31, "colour_CIELAB": {"L*": 77, "a*": 0, "b*": 10, "C*": 10}, "sunlight_absorbed_by_an_opaque_piece_percent": 43, "daylight_through_a_10_nm_film_percent": 32, "width_of_hyperbolic_range_eV": 0.0, "absorption_of_a_small_sphere_in_water_um2_per_um3": {"400 to 700 nm": 20, "700 to 1350 nm": 5.4}, "mean_interband_ε2_from_800_to_2500_nm": 34}, "ground_state": {"method": "r²SCAN", "program": "dft", "energy_above_hull_meV_per_atom": 30, "magnetic_order": "none"}, "notes_on_the_results": {"notes": ["The free electrons' plasma energy is 4.09 eV (3.6 along a, 4.6 along b and 4.0 along c). The plasmon is given for light polarised along b, where the crystal conducts best. That polarisation's ε₁ first rises through zero at 2.99 eV, but with an ε₂ of 8.6 that is too damped to count as a plasmon. The lowest zero that is sharp, or has little loss, is the plasmon at 14.24 eV.", "For light polarised along b, the ε₂ of the transitions between bands is already over 1 at 0.3 eV, the lowest energy that is looked at, so no onset is given. A clear window, in which it stays under 1 just above the plasmon, is looked for only where the plasmon lies under 5 eV.", "At 633 nm, by axis, ε is −5.9 + 22i along a, −10 + 14i along b and 1.4 + 11i along c. Depending on the polarisation, it reflects 61% along a, 66% along b and 41% along c, a contrast of 24 points by the unrounded values.", "The absorption of a small sphere of it in water has no strong, clear peak between 0.5 and 5 eV, but rises to 43 μm² per μm³ by 5 eV. The sphere's plasmon needs ε₁ near −3.5 and a small ε₂.", "From 1.53 eV to 2.98 eV, ε₁ is negative for one polarisation and positive for another, and that is the widest of several such stretches. But to count as hyperbolic it has to be larger in size than ε₂ in both, and no such range is 0.05 eV wide. Within that stretch it comes nearest at 2.50 eV, where ε is −3.6 + 13i along a, −3.7 + 9.8i along b and 3.5 + 9.1i along c."]}, "run_times": {"this_property": ["r²SCAN single point with independent-particle optics (12 atoms, 288 k-points, 144-point k-mesh for the optics, 195 bands, k·p interpolation between the k-points): 2.9 min on 4 vCPUs (AMD EPYC)."]}}